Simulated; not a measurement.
{"fragment": "SiClF2", "formula": "SiClF2", "face": "tetragonal WSi₂(112)", "about": "Part of a network of reactions for the thermal atomic layer deposition of WSi2 on itself. The slab was cut from the crystal at rev-vdW-DF2's lattice (a = 3.226, c = 7.858 Å), and is 8.4 Å thick, with its lowest 57% of atoms held and Si outermost. In rev-vdW-DF2 it had the lowest surface energy of 19 endings of 9 low-index faces that aren't polar, each in its smallest cell, at chemical potentials midway between those of the film's equilibria with its two neighbouring solids. In rev-vdW-DF2's tests of this slab with Cl, CO and an adatom, a finer k-mesh than the energies' moved an energy of adsorption by up to 0.005 eV (0.3%), a wider cell (where the site was the same) by 0.04 eV (2.4%), and more held layers by 0.09 eV (5.5%), where the percentages are of those energies' mean size. Its outer atoms shift off their symmetric places, in patterns that lie within 0.02 eV a cell of one another. The film is taken to be this form of the crystal, though it may grow in another, or be amorphous.", "method": "Plane-wave PAW DFT. rev-vdW-DF2 made the structures and vibrations, from starts that learned potentials proposed, and r²SCAN+rVV10, optB88-vdW and RPBE are single points on those structures. optB88-vdW is close kin to rev-vdW-DF2, so their agreement shows little, and RPBE has no dispersion, so it binds large fragments too weakly. A star marks what is adsorbed. Each fragment is alone in its cell on a clean face, where a film that grows is crowded and rough. Energies are electronic, with no zero-point energy unless they say so. The slab is W24Si60, with its lowest 48 atoms held, in a cell of 1.24 nm² by 25 Å, with a dipole correction. Its k-mesh is 2×2 shifted for structures and 3×3 for energies, which are extrapolated from a Gaussian smearing of 0.2 eV. Each energy had a search for lower electronic states. rev-vdW-DF2's also tested for a magnet, and the other methods have spin only where it found one. Free molecules and solids were relaxed in rev-vdW-DF2 too, in cells and meshes of their own, and each method has one cutoff for them and the slab. Atoms count as bonded within 1.22 times the sum of their covalent radii plus 0.1 Å, and hollows of different stacking aren't told apart. Wavenumbers are with the slab held still, so by the reduced mass the stretch of a bond to one of its atoms is too low, by up to about half where that atom is much the lighter.", "search": "The learned potential PET-MAD relaxed 112 starts, which were made by docking it at random sites. It then tried 64 changes to the lowest. Another learned potential relaxed 144 more starts. DFT relaxed 5 of the proposed structures.", "known_errors": ["Against 9 binding energies of H, O and small molecules on Ru, Rh and Ir, derived from measurements, the mean absolute error was 0.33 eV (29% of the mean size) in rev-vdW-DF2, 0.49 (43%) in r²SCAN+rVV10, 0.33 (29%) in optB88-vdW and 0.29 (25%) in RPBE. In rev-vdW-DF2, all of them were too strong. RPBE's error is mostly that of NH₃ and two alkanes, which it binds too weakly or not at all. In rev-vdW-DF2, 7 differences between them of over 0.2 eV (0.61 on average) were 25% off, and 100% had the right sign. So rev-vdW-DF2 missed our pass mark (0.2 eV and 25%, with differences under 50% off and 85% right in sign). Trends between faces are barely tested. No measured case had a halogen, a precursor or a large ligand, or was on Mo or a compound.", "A random 75 early fragments were searched again, about three times as hard and from another seed. In rev-vdW-DF2 that found a state over 0.1 eV lower (3% of a mean formation energy) in 6 of them, by at most 0.8 eV. The larger ones among them had had about 50 to 65 starts on PET-MAD, where later ones have 112."], "first_starts_that_became_something_else_on_PET-MAD": {"SiF2* + Cl*": 13, "SiClF* + F*": 8, "SiCl* + 2 F*": 1}, "formation_energy_eV": {"reaction": "2 HF(g) + SiH4(g) + HCl(g) → SiClF2* + 3.5 H2(g)", "rev-vdW-DF2": -4.26, "r²SCAN+rVV10": -4.54, "optB88-vdW": -4.44, "RPBE": -3.51, "range": "1.03 eV, 25% of their mean size (0.28 eV without RPBE)", "signs": "agree"}, "in_rev-vdW-DF2": {"bonded": "Si to 1 Si", "bonds_to_the_slab_Å": {"Si2–Si(s)": [2.34]}, "own_bonds_Å": {"F1–Si2": 1.6, "Si2–F3": 1.6, "Si2–Cl4": 2.06}, "bader_charge_e": -0.29, "bader_charges_e": {"F1": -0.85, "Si2": 2.15, "F3": -0.85, "Cl4": -0.74}, "work_function_eV": {"clean": 4.63, "with_it": 5.1}, "largest_move_of_a_slab_atom_Å": 0.08, "wavenumbers_cm-1": "14 23 27 101 146 153 223 269 379 532 823 886", "poses_and_their_eV_above_it_on_the_structures_mesh": [["Si to 1 Si", 0.0], ["Si to 1 Si", 0.02]], "structure_Å": "F1 0.00 0.00 3.12; Si2 0.83 1.17 2.40; F3 2.30 1.12 3.04; Cl4 -0.02 2.96 2.98; Si(s) 0.92 1.01 0.07"}, "run_times": ["a search for a fragment's poses with the learned potential PET-MAD (88 atoms): 526 s on 16 vCPUs (AMD EPYC).", "relaxations with a learned potential, and not DFT (88 atoms): 19 s on one shared H100.", "rev-vdW-DF2 relaxation of a slab, 6 runs (84 to 88 atoms): 26 to 270 s each on 16 vCPUs (AMD EPYC).", "rev-vdW-DF2 single point on a slab, with a search for lower electronic states, 3 runs (84 to 88 atoms): 16 to 223 s each on 16 vCPUs (AMD EPYC).", "r²SCAN+rVV10 single point on a slab, with a search for lower electronic states, 2 runs (84 to 88 atoms): 82 to 117 s each on 16 vCPUs (AMD EPYC).", "optB88-vdW single point on a slab, with a search for lower electronic states, 2 runs (84 to 88 atoms): 29 to 52 s each on 16 vCPUs (AMD EPYC).", "RPBE single point on a slab, with a search for lower electronic states, 2 runs (84 to 88 atoms): 19 to 44 s each on 16 vCPUs (AMD EPYC).", "rev-vdW-DF2 force constants of an adsorbate by finite differences in the DFT code (88 atoms): 397 s on 16 vCPUs (AMD EPYC)."]}